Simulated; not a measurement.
{"formula": "Sb2Te2Se", "space_group": "R3m", "property": "Pockels effect", "method": {"name": "r²SCAN perturbation theory for χ⁽²⁾, the Raman tensors and the Born charges, and r²SCAN+rVV10 finite displacements for the vibrations at Γ, in a clamped cell at 0 K and at low optical frequency", "program": "The DFT code, with our own scripts for combining those by Veithen, Gonze and Ghosez's formula", "known_error": "The error of these figures isn't known, since our tests against measurement counted no such run."}, "notes": ["If spin–orbit coupling, which this response leaves out, makes the real gap narrower than r²SCAN's is without it, the electrons' response is probably larger, and if it closes or inverts the gap these values don't hold.", "The remaining notes are on the crystal's structure and ground state.", "The ground state's two gaps alone don't show whether spin–orbit coupling has inverted the bands.", "Without spin–orbit coupling, a narrow gap in r²SCAN+rVV10 of a compound of Sb, Te, Hg or Tl can be too wide as well as too narrow.", "With spin–orbit coupling a gap in r²SCAN+rVV10 is usually too narrow, unless the bands are inverted, so it needn't be nearer the real one than the gap without."], "caution": "Some of these results are doubtful; see the notes after them.", "values": {"largest_r_pm_per_V": null, "largest_n3r_pm_per_V": null, "largest_n3r_over_the_permittivity_along_the_field_pm_per_V": null}, "structure": {"cell": {"a": 4.202, "c": 30.187}, "sites": [["Sb", "3a", 0, 0, 0], ["Sb", "3a", 0, 0, 0.1995], ["Te", "3a", 0, 0, 0.3906], ["Te", "3a", 0, 0, 0.5986], ["Se", "3a", 0, 0, 0.8178]], "relaxed_in": "r²SCAN+rVV10", "starting_structure": "a calculated one from the Alexandria database"}, "ground_state": {"method": "r²SCAN+rVV10", "program": "dft", "energy_above_hull_meV_per_atom": 30, "magnetic_order": "none"}, "notes_on_the_results": {"notes": ["This run failed a check, so its figures are only in these notes, as calculated, and aren't given as values. In r²SCAN+rVV10 the least direct gap is only 0.53 eV, under our limit of 0.7 eV, below which a response of third order depends strongly on the gap, and may not be converged.", "The electrons' response keeps r²SCAN's own gap, which is about 0.6 eV on its k-mesh, though a mesh can miss the band edges. The cell is clamped, as above its acoustic resonances, so the part that a piezoelectric strain adds is left out.", "r in pm/V, with its electrons' and its ions' parts in brackets, and x along a and z along c: r₃₃ = −6.06 (−1.24, −4.82), r₅₁ = −4.98 (−3.43, −1.55), r₁₃ = −1.68 (−1.93, +0.25), r₂₂ = +0.73 (−3.69, +4.42), and symmetry gives the rest.", "The largest coefficient for any polarisation of the light and direction of the field is 6.75 pm/V, for light polarised at θ = 36° from z and φ = 30° from x, and a field at θ = 48° from z and φ = 30° from x. The clamped permittivity along that field is 167.", "Of that coefficient, taken as positive, the electrons give +2.46 pm/V and the ions +4.29. The ions' largest parts come from the vibrations at 57 cm⁻¹ (+2.36 pm/V, with its kinetic energy 48% on Sb, 33% on Se and 19% on Te) and 74 cm⁻¹ (+2.23 pm/V, with 40% on Sb, 37% on Te and 23% on Se).", "The electrons' refractive index n at low frequency is 6.173 for light polarised across c and 4.635 along it. A field E changes the refractive index n by −n³rE/2.", "The product n³r reaches 1013 pm/V, for light polarised at θ = 57° from z and φ = 30° from x, and a field at θ = 60° from z and φ = 30° from x. There n is 5.577 and r is 5.84 pm/V, of which the electrons give +1.31 pm/V and the ions +4.54. The ions' largest parts come from the vibrations at 57 cm⁻¹ (+4.68 pm/V, with its kinetic energy 48% on Sb, 33% on Se and 19% on Te) and 74 cm⁻¹ (+0.89 pm/V, with 40% on Sb, 37% on Te and 23% on Se).", "The ratio of n³r to the clamped permittivity along the field reaches 22.4 pm/V, for light polarised along c and a field along c. There n is 4.635, the clamped permittivity is 26.9, and r is 6.06 pm/V, of which the electrons give +1.24 pm/V and the ions +4.82. The ions' largest parts come from the vibrations at 74 cm⁻¹ (+4.78 pm/V, with its kinetic energy 40% on Sb, 37% on Te and 23% on Se) and 164 cm⁻¹ (+1.14 pm/V, with 53% on Sb, 28% on Se and 19% on Te).", "The remaining notes are on the crystal's structure and ground state.", "The crystal lies 30 meV per atom above another structure of this formula, a measured one (COD 9007591) in space group R-3m."]}, "run_times": {"this_property": ["r²SCAN DFPT Raman tensors and χ⁽²⁾ with their ground state (5 atoms, 6×6×6 k-mesh, 20×20×20 k-mesh for the density and further k-points of its own for the field's response): 18 min on 16 vCPUs (AMD EPYC).", "r²SCAN+rVV10 finite-difference Γ-point phonons with their ground state, 2 runs (5 atoms): 41 s (338 k-points) and 2.4 min (1,058 k-points) on 16 vCPUs (AMD EPYC).", "r²SCAN DFPT permittivity and Born charges with their ground state (5 atoms, 338 k-points, 1,728-point k-mesh for the density and further k-points of its own for the field's response): 80 s on 16 vCPUs (AMD EPYC).", "Together these used 5.9 vCPU-hours."]}}